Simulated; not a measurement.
{"formula": "ZnFeSiO4", "space_group": "Cmcm", "property": "refractive index and optical absorption", "method": {"name": "r²SCAN+U by independent particles, moved to HSE06's gap, without excitons, local fields, phonons or spin–orbit coupling", "program": "dft", "known_error": "We have no test on magnets, and in our tests on 54 other crystals with direct gaps over 1.2 eV, it missed the refractive index measured below the gap by 3% on average."}, "notes": ["In a magnet one shift for all transitions is crude, and those within an ion's own shell, which colour many such crystals, are missing.", "The onsets share the error of HSE06's gap. In our tests on 44 magnetic insulators of 3d metals, HSE06 missed the measured gap, mostly an edge of absorption, by 0.7 eV on average, and was usually too wide.", "The remaining notes are on the crystal's structure and ground state.", "In our tests on oxides, the gap in r²SCAN with a U missed measured ones by 0.5 eV on average, and was about as often too wide as too narrow.", "r²SCAN+U can choose the wrong magnetic order, or give one to a crystal that really has none."], "caution": "The crystal's structure or ground state is in some doubt; see the notes after the results.", "structure": {"cell": {"a": 5.743, "b": 8.568, "c": 6.085}, "sites": [["Zn", "4c", 0, 0.3377, 0.25], ["Fe", "4a", 0, 0, 0], ["Si", "4c", 0, 0.6487, 0.25], ["O", "8f", 0, 0.24, 0.5335], ["O", "8g", 0.2234, 0.5276, 0.25]], "relaxed_in": "r²SCAN+U (U = 2.5 eV on Fe)", "starting_structure": "a calculated one from the Alexandria database"}, "values": {"refractive_index_at_long_wavelengths": 1.84, "electronic_permittivity": 3.37, "refractive_index_at_589_nm": 1.86, "refractive_index_at_589_nm_by_polarisation": {"along a": 1.83, "along b": 1.89, "along c": 1.87}, "birefringence_at_long_wavelengths": 0.05, "birefringence_at_589_nm": 0.052, "abbe_number": null, "onset_of_direct_absorption_at_1_per_μm_eV": 4.71, "onset_above_band_gap_eV": 2.27, "onset_of_direct_absorption_at_10_per_μm_eV": 5.47, "direct_absorption_at_589_nm_per_μm": 0, "efficiency_of_an_ideal_solar_cell_0.5_μm_thick_by_direct_absorption_percent": 0.3}, "ground_state": {"method": "r²SCAN+U", "program": "dft", "energy_above_hull_meV_per_atom": 33, "magnetic_order": "antiferromagnetic"}, "notes_on_the_results": {"notes": ["Every transition is moved up by 0.56 eV, which makes the least direct gap 2.53 eV, as in HSE06. The band gap in HSE06 is 2.44 eV, and without phonons nothing is absorbed between the two.", "The transition across r²SCAN+U's least direct gap, at Γ, is forbidden or nearly so: its Kane energy 2|p|²/m is under 0.01 eV. The first transition at that point whose mean Kane energy is 1 eV or more lies 2.44 eV higher.", "Direct absorption that is under 1 per μm, but can still matter in a thick piece, begins at the least direct gap of 2.53 eV.", "Some polarisation reaches 1 per μm at 4.58 eV, and at 5.02 eV all of them do, a spread of 0.44 eV. By axis, it is first reached at 4.58 eV along a, 4.67 eV along b and 5.02 eV along c.", "The mean index rises by 0.0213 from 656 to 486 nm, for an Abbe number of 40.6, which doesn't count, since the crystal absorbs at or near those wavelengths.", "Sunlight (AM1.5G) offers 6.9 mA/cm² above the band gap of 2.44 eV, of which a film 500 nm thick on a mirror, with no reflection at its front, absorbs 0.2 by direct transitions. With only the radiative loss of a perfect absorber with that gap, a film's efficiency would be 0.3%.", "The remaining notes are on the crystal's structure and ground state.", "In rougher runs, whose k-points may differ, another magnetic order lies only 1.7 meV per Fe above the one that is given, and has a gap in r²SCAN+U that is about 0.4 eV narrower."]}, "run_times": {"this_property": ["HSE06 single point with band energies (14 atoms, 48 k-points, bands at 3 k-points, spin-polarised): 46 s on 16 vCPUs (AMD EPYC).", "r²SCAN+U single point with independent-particle optics (14 atoms, 294 k-points, 102 bands, k·p interpolation between the k-points, spin-polarised): 49 s on 16 vCPUs (AMD EPYC).", "r²SCAN+U single point with independent-particle optics (14 atoms, 294 k-points, 1 k-point for the optics, 30 empty bands, spin-polarised): 34 s on 16 vCPUs (AMD EPYC).", "Together these used 34 vCPU-minutes."]}}